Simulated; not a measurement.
{"molecule": "Si(NEt2)(OMe)3", "what": "How (diethylamino)trimethoxysilane ionises, takes up an electron and breaks into ions, in the gas", "formula": "C7H19NO3Si", "ligands": {"NEt2": "diethylamido", "OMe": "methoxo"}, "about": "Each species is calculated as one molecule in vacuum, in its lowest form found. Molecules are chosen to fill series, and some have never been made.", "series": ["The ions of Si(OMe)3X, in the gas", "The ions of Si(NEt2)X3, in the gas", "The ions of Si(NEt2)(OMe)ₙ, in the gas", "Ions by the loss of X from Si(OMe)3X, in the gas", "Ions by the loss of NEt2 from Si(NEt2)X3, in the gas", "Ions by the loss of NEt2 from Si(NEt2)(OMe)ₙ, in the gas", "Ions by the loss of OMe from Si(OMe)3X, in the gas", "Ions by the loss of X from Si(NEt2)X3, in the gas"], "method": {"program": "PySCF 2.15.1, with density fitting. Our own code converges most of its orbitals, by direct minimisation, moves the atoms, and does some of its sums in a faster order.", "structures": "Relaxed in ωB97X-D3(BJ) and def2-TZVP (def2-SVP on C and H past 12 atoms), with core potentials beyond Kr, and with diffuse s and p functions for an anion. Differences of its forces gave the harmonic vibrations. Hirshfeld's charges and spins rest on spherical, spin-restricted Hartree–Fock atoms in their ground configurations, with fractional fillings.", "search": "A neutral's shapes, conformers and spins were searched with the learned potential OrbMol-v2, and then with DFT. Each ion was relaxed in its likely spins, first in def2-SVP, from the neutral's structure, from forms that the potential proposed and, with up to 8 atoms, from stretched and bent ones. It's the lowest form that any start reached, even if its bonds changed. Other isomers weren't searched for, and may lie lower.", "energies": "Differences of single points on those structures, with all electrons and scalar relativity (X2C), in x2c-TZVPPall with diffuse s, p and d functions (on H, x2c-TZVPall with a diffuse s). Each electronic state is the lowest found in ωB97X-D3(BJ), and the other methods start from it. Open shells are unrestricted, and so is a singlet where that was found to lower it. The main method is ωB97M-V, whose VV10 term is added after convergence, and B2GP-PLYP is a double hybrid. Each species has the spin that is lowest in ωB97M-V, unless all three other functionals put another lower. PBE0, and r²SCAN more so, tend to spread a hole or an extra electron too widely, which makes such ions too stable. An anion counts only if it holds its electron, in ωB97M-V and at its own structure, since the energy of one that doesn't depends on the basis.", "shared_terms": "Every method's value includes the same spin–orbit shift, from two-component X2C with Boettger's screening, in a split-valence basis, with 30% exact and 70% non-collinear Slater exchange, whose spin part is scaled where a transition metal's spin would otherwise change. In tests that scaling itself lowered a state by up to 0.14 eV (2% of an ionisation energy), and which states had it isn't recorded. The shift can also miss much of a degenerate level's lowering, which matters most in small radicals of heavy metals. Adiabatic values and thresholds are for 0 K, with the same unscaled zero-point energies. Vertical ones have none. An affinity is positive where the anion lies below the neutral.", "neutrals_whose_search_was_refined_in_PBE0-D3(BJ)_in_dft": ["Si(NEt2)(OMe)3", "Si(OMe)3", "NEt2", "Si(NEt2)(OMe)2", "OCH3"]}, "checks_against_measurements": ["On 58 measured vertical ionisation energies of main-group molecules (all closed-shell, and mostly halides, hydrides and organics), ωB97M-V is off by a mean of 0.14 eV (1.3%), which passes the limit of 3% that was set beforehand, as do its trends. It had no case like this one, so this counts as unchecked.", "On 34 measured adiabatic ionisation energies of main-group molecules (mostly small hydrides, halides and alkyls, and none of Ga, In, Sn or Zn), ωB97M-V is off by a mean of 0.16 eV (1.6%), which passes the limit of 3% that was set beforehand, as do its trends. It had no case like this one, so this counts as unchecked.", "On 16 measured thresholds of dissociative ionisation (of halomethanes, three hydrides and three carbonyls), ωB97M-V is off by a mean of 0.25 eV (2.1%), which passes the limit of 3% that was set beforehand, as do its trends. It had no case like this one, so this counts as unchecked.", "Vertical affinities and the other thresholds have no check of their own."], "check_of_the_search": "120 of these molecules, of up to 25 atoms, were drawn at random and calculated again from other starts, with twice the search. Of 63 main-group ones, 59 kept their ionisation energies and adiabatic affinity within 0.05 eV (about 0.5% of an ionisation energy), and in 1 a value changed by over 0.2 eV or only one search found the ion. Of 57 with a transition metal, 54 kept their ionisation energies and adiabatic affinity within 0.05 eV (about 0.5% of an ionisation energy), and in none a value changed by over 0.2 eV or only one search found the ion.", "check_in_a_second_code": "Psi4 1.11 repeated ωB97M-V's single points for 56 small molecules drawn at random, from its own first guess and with no search for the electronic state. Of 99 adiabatic ionisation energies and affinities, 88 agree within 0.02 eV (about 0.2% of an ionisation energy, or 1% of an affinity), and 9 differ by over 0.1 eV. In 8 of those Psi4's total energies are the higher, as they would be if it stopped in a higher state. The median difference is 0.3 meV. ", "ionisation": {"vertical_ionisation_energy": {"eV": {"ωB97M-V": 8.25, "PBE0-D3(BJ)": 8.04, "r²SCAN-D4": 7.89, "B2GP-PLYP-D3(BJ)": 8.22}, "agreement": "They agree on its sign, and span 0.36 eV (4% of ωB97M-V's).", "of_which_eV": {"spin–orbit": 0.0}}, "adiabatic_ionisation_energy": {"eV": {"ωB97M-V": 7.54, "PBE0-D3(BJ)": 7.37, "r²SCAN-D4": 7.24, "B2GP-PLYP-D3(BJ)": 7.47}, "agreement": "They agree on its sign, and span 0.30 eV (4% of ωB97M-V's).", "of_which_eV": {"zero-point": -0.01, "spin–orbit": 0.0}}, "the_ion's_relaxation_from_the_neutral's_structure_in_ωB97M-V_eV": -0.7, "the_orbital_that_is_emptied_in_ωB97M-V": {"percent_on": {"N 2p": 69, "C 2p": 12, "H 1s": 8, "O 2p": 5}, "rms_radius_Å": 1.6, "without_that_electron_it_is_a": "doublet"}}, "attachment": {"notes": ["At the neutral's structure, Si(NEt2)(OMe)3⁻ isn't bound in these calculations, so no vertical affinity is given.", "No form of Si(NEt2)(OMe)3⁻ was found that holds its electron and lies less than 1 eV above Si(NEt2)(OMe)3, in ωB97X-D3(BJ) and without zero-point energy."]}, "breaking": {"a_threshold_is": "The least energy that an electron has to bring, for two parts at rest in their lowest forms. An ion can appear later than that, since no barrier or rate of breaking is calculated, and attachment happens only at the molecule's resonances, which aren't calculated either. A negative threshold means that the step gives out energy. To break a bond into neutrals or an ion pair, an electron usually has to excite the molecule first, which can take several eV more than the energy given. Only the breaks that are listed were calculated, and another, such as one within a ligand or the loss of H2 or HX, may need less.", "breaks": [{"parts": [{"species": "Si(OMe)3", "name": "trimethoxosilicon", "spins": {"Si(OMe)3": "doublet", "Si(OMe)3⁺": "singlet", "Si(OMe)3⁻": "singlet"}, "in_ωB97M-V_eV": {"adiabatic ionisation energy": 5.95, "adiabatic electron affinity": 1.53}}, {"species": "NEt2", "name": "diethylaminyl radical", "spins": {"NEt2": "doublet", "NEt2⁺": "singlet", "NEt2⁻": "singlet"}, "in_ωB97M-V_eV": {"adiabatic ionisation energy, to NEt2⁺ (rearranged)": 5.09, "adiabatic electron affinity": 0.66}, "notes": ["NEt2⁺ has 1 stretched or broken C–H bond (1.97 Å) and 1 new N–H contact at a bonding distance (1.02 Å).", "In the search's def2-SVP, the lowest form with the neutral's bonds is a triplet 3.6 eV higher, which may not be a minimum."]}], "thresholds": [{"bond dissociation energy at 0 K": "Si(NEt2)(OMe)3 → Si(OMe)3 + NEt2", "eV": {"ωB97M-V": 4.43, "PBE0-D3(BJ)": 4.12, "r²SCAN-D4": 3.95, "B2GP-PLYP-D3(BJ)": 4.34}, "agreement": "They agree on its sign, and span 0.48 eV (11% of ωB97M-V's).", "of_which_eV": {"zero-point": -0.19, "spin–orbit": 0.0}}, {"dissociative ionisation": "e⁻ + Si(NEt2)(OMe)3 → Si(OMe)3⁺ + NEt2 + 2 e⁻", "eV": {"ωB97M-V": 10.38, "PBE0-D3(BJ)": 10.29, "r²SCAN-D4": 10.17, "B2GP-PLYP-D3(BJ)": 10.32}, "agreement": "They agree on its sign, and span 0.21 eV (2% of ωB97M-V's).", "of_which_eV": {"zero-point": -0.13, "spin–orbit": 0.0}, "dissociation_energy_of_Si(NEt2)(OMe)3⁺_into_these_in_ωB97M-V_eV": 2.85}, {"dissociative ionisation": "e⁻ + Si(NEt2)(OMe)3 → Si(OMe)3 + NEt2⁺ (rearranged) + 2 e⁻", "eV": {"ωB97M-V": 9.53, "PBE0-D3(BJ)": 9.29, "r²SCAN-D4": 9.22, "B2GP-PLYP-D3(BJ)": 9.41}, "agreement": "They agree on its sign, and span 0.31 eV (3% of ωB97M-V's).", "of_which_eV": {"zero-point": -0.07, "spin–orbit": 0.0}, "dissociation_energy_of_Si(NEt2)(OMe)3⁺_into_these_in_ωB97M-V_eV": 1.99}, {"dissociative attachment": "e⁻ + Si(NEt2)(OMe)3 → Si(OMe)3⁻ + NEt2", "eV": {"ωB97M-V": 2.9, "PBE0-D3(BJ)": 2.82, "r²SCAN-D4": 2.73, "B2GP-PLYP-D3(BJ)": 3.04}, "agreement": "They agree on its sign, and span 0.31 eV (11% of ωB97M-V's).", "of_which_eV": {"zero-point": -0.26, "spin–orbit": 0.0}}, {"dissociative attachment": "e⁻ + Si(NEt2)(OMe)3 → Si(OMe)3 + NEt2⁻", "eV": {"ωB97M-V": 3.77, "PBE0-D3(BJ)": 3.54, "r²SCAN-D4": 3.36, "B2GP-PLYP-D3(BJ)": 3.67}, "agreement": "They agree on its sign, and span 0.41 eV (11% of ωB97M-V's).", "of_which_eV": {"zero-point": -0.27, "spin–orbit": 0.0}}, {"ion pair": "e⁻ + Si(NEt2)(OMe)3 → Si(OMe)3⁻ + NEt2⁺ (rearranged) + e⁻", "eV": {"ωB97M-V": 7.99, "PBE0-D3(BJ)": 7.99, "r²SCAN-D4": 7.99, "B2GP-PLYP-D3(BJ)": 8.11}, "agreement": "They agree on its sign, and span 0.12 eV (2% of ωB97M-V's).", "of_which_eV": {"zero-point": -0.14, "spin–orbit": 0.0}}]}, {"parts": [{"species": "Si(NEt2)(OMe)2", "name": "(diethylamido)dimethoxosilicon", "spins": {"Si(NEt2)(OMe)2": "doublet", "Si(NEt2)(OMe)2⁺": "singlet", "Si(NEt2)(OMe)2⁻": "singlet"}, "in_ωB97M-V_eV": {"adiabatic ionisation energy": 5.39, "adiabatic electron affinity": 1.43}}, {"species": "OCH3", "name": "methoxy radical", "spins": {"OCH3": "doublet", "OCH3⁺": "singlet", "OCH3⁻": "singlet"}, "in_ωB97M-V_eV": {"adiabatic ionisation energy, to OCH3⁺ (rearranged)": 7.17, "adiabatic electron affinity": 1.46}, "notes": ["OCH3⁺ has 1 stretched or broken C–H bond (1.89 Å) and 1 new O–H contact at a bonding distance (0.98 Å).", "In the search's def2-SVP, the lowest form with the neutral's bonds is a triplet 3.5 eV higher, which may not be a minimum."]}], "thresholds": [{"bond dissociation energy at 0 K": "Si(NEt2)(OMe)3 → Si(NEt2)(OMe)2 + OCH3", "eV": {"ωB97M-V": 5.3, "PBE0-D3(BJ)": 4.95, "r²SCAN-D4": 4.89, "B2GP-PLYP-D3(BJ)": 5.25}, "agreement": "They agree on its sign, and span 0.41 eV (8% of ωB97M-V's).", "of_which_eV": {"zero-point": -0.21, "spin–orbit": 0.0}}, {"dissociative ionisation": "e⁻ + Si(NEt2)(OMe)3 → Si(NEt2)(OMe)2⁺ + OCH3 + 2 e⁻", "eV": {"ωB97M-V": 10.69, "PBE0-D3(BJ)": 10.53, "r²SCAN-D4": 10.52, "B2GP-PLYP-D3(BJ)": 10.65}, "agreement": "They agree on its sign, and span 0.17 eV (2% of ωB97M-V's).", "of_which_eV": {"zero-point": -0.14, "spin–orbit": 0.0}, "dissociation_energy_of_Si(NEt2)(OMe)3⁺_into_these_in_ωB97M-V_eV": 3.15}, {"dissociative ionisation": "e⁻ + Si(NEt2)(OMe)3 → Si(NEt2)(OMe)2 + OCH3⁺ (rearranged) + 2 e⁻", "eV": {"ωB97M-V": 12.47, "PBE0-D3(BJ)": 12.32, "r²SCAN-D4": 12.33, "B2GP-PLYP-D3(BJ)": 12.42}, "agreement": "They agree on its sign, and span 0.15 eV (1% of ωB97M-V's).", "of_which_eV": {"zero-point": -0.1, "spin–orbit": 0.0}, "dissociation_energy_of_Si(NEt2)(OMe)3⁺_into_these_in_ωB97M-V_eV": 4.94}, {"dissociative attachment": "e⁻ + Si(NEt2)(OMe)3 → Si(NEt2)(OMe)2⁻ + OCH3", "eV": {"ωB97M-V": 3.87, "PBE0-D3(BJ)": 3.75, "r²SCAN-D4": 3.74, "B2GP-PLYP-D3(BJ)": 4.04}, "agreement": "They agree on its sign, and span 0.30 eV (8% of ωB97M-V's).", "of_which_eV": {"zero-point": -0.3, "spin–orbit": 0.0}}, {"dissociative attachment": "e⁻ + Si(NEt2)(OMe)3 → Si(NEt2)(OMe)2 + OCH3⁻", "eV": {"ωB97M-V": 3.84, "PBE0-D3(BJ)": 3.58, "r²SCAN-D4": 3.5, "B2GP-PLYP-D3(BJ)": 3.75}, "agreement": "They agree on its sign, and span 0.34 eV (9% of ωB97M-V's).", "of_which_eV": {"zero-point": -0.24, "spin–orbit": 0.0}}, {"ion pair": "e⁻ + Si(NEt2)(OMe)3 → Si(NEt2)(OMe)2⁺ + OCH3⁻ + e⁻", "eV": {"ωB97M-V": 9.23, "PBE0-D3(BJ)": 9.16, "r²SCAN-D4": 9.13, "B2GP-PLYP-D3(BJ)": 9.15}, "agreement": "They agree on its sign, and span 0.10 eV (1% of ωB97M-V's).", "of_which_eV": {"zero-point": -0.17, "spin–orbit": 0.0}}]}], "notes": ["In ωB97M-V the lowest dissociative ionisation here is e⁻ + Si(NEt2)(OMe)3 → Si(OMe)3 + NEt2⁺ (rearranged) + 2 e⁻, at 9.53 eV. It's the lowest in the other methods too.", "Of the thresholds given, the lowest whose ion keeps its own bonds is e⁻ + Si(NEt2)(OMe)3 → Si(OMe)3⁺ + NEt2 + 2 e⁻, at 10.38 eV.", "In ωB97M-V the lowest dissociative attachment here is e⁻ + Si(NEt2)(OMe)3 → Si(OMe)3⁻ + NEt2, at 2.90 eV. It's the lowest in the other methods too."]}, "structures": [{"species": "Si(NEt2)(OMe)3", "spin": "singlet", "in_ωB97X-D3(BJ)": {"parts": [{"part": "Si", "count": 1, "Hirshfeld_charge_e": 0.52}, {"part": "NEt2", "count": 1, "distances_Å": {"Si–N": 1.699}, "Hirshfeld_charge_e": -0.08}, {"part": "OMe", "count": 3, "distances_Å": {"Si–O": 1.64}, "Hirshfeld_charge_e": -0.15}], "angles_degrees": {"N–Si–O": [107, 110, 115], "O–Si–O": [105, 106, 113]}, "zero_point_energy_eV": 7.367, "atoms_Å": "Si 0.000 0.000 0.000; C -0.184 -2.655 2.303; C 0.998 -1.885 1.712; N 0.794 -1.467 0.326; C 0.983 -2.497 -0.689; C 2.452 -2.822 -0.958; H -1.086 -2.024 2.315; H -0.409 -3.561 1.717; H 0.030 -2.971 3.337; H 1.915 -2.495 1.774; H 1.191 -0.985 2.316; H 0.448 -3.421 -0.399; H 0.509 -2.157 -1.623; H 2.956 -3.197 -0.053; H 2.544 -3.598 -1.735; H 2.993 -1.924 -1.294; C -2.485 -0.884 -0.344; O -1.611 0.015 0.312; H -2.524 -0.684 -1.428; H -3.496 -0.759 0.075; H -2.172 -1.932 -0.190; C 1.392 0.604 -2.210; O 0.139 0.368 -1.592; H 1.274 1.402 -2.960; H 1.749 -0.305 -2.723; H 2.159 0.917 -1.481; C 0.042 2.396 1.179; O 0.656 1.133 0.976; H -0.067 2.945 0.229; H 0.682 2.985 1.854; H -0.955 2.284 1.635"}}, {"species": "Si(NEt2)(OMe)3⁺", "spin": "doublet", "⟨S²⟩_in_ωB97M-V": 0.75, "starts_relaxed": {"by the learned potential": 40, "by DFT": 3}, "in_ωB97X-D3(BJ)": {"parts": [{"part": "Si", "count": 1, "Hirshfeld_charge_e": 0.59, "Hirshfeld_spin": 0.03}, {"part": "NEt2", "count": 1, "distances_Å": {"Si–N": 1.827}, "Hirshfeld_charge_e": 0.58, "Hirshfeld_spin": 0.93}, {"part": "OMe", "count": 3, "distances_Å": {"Si–O": 1.598}, "Hirshfeld_charge_e": -0.06, "Hirshfeld_spin": 0.02}], "angles_degrees": {"N–Si–O": [101, 104, 105], "O–Si–O": [112, 115, 117]}, "zero_point_energy_eV": 7.357, "atoms_Å": "Si 0.000 0.000 0.000; C 0.090 -2.744 2.084; C 1.338 -2.067 1.486; N 1.005 -1.513 0.193; C 1.369 -2.260 -0.993; C 2.825 -1.959 -1.384; H -0.724 -2.020 2.225; H -0.265 -3.560 1.438; H 0.361 -3.164 3.064; H 2.157 -2.791 1.368; H 1.655 -1.239 2.138; H 1.243 -3.334 -0.776; H 0.692 -1.974 -1.811; H 3.522 -2.234 -0.579; H 3.076 -2.550 -2.276; H 2.951 -0.894 -1.622; C -2.234 -0.461 -1.538; O -1.461 -0.555 -0.334; H -1.728 0.170 -2.283; H -3.212 -0.026 -1.289; H -2.383 -1.471 -1.945; C 1.547 1.900 -1.224; O 0.648 0.784 -1.239; H 1.108 2.711 -1.822; H 2.503 1.598 -1.678; H 1.725 2.254 -0.198; C -0.732 1.600 2.077; O 0.155 0.660 1.451; H -1.781 1.323 1.893; H -0.542 2.613 1.693; H -0.533 1.580 3.157"}}], "run_times": ["ωB97X-D3(BJ) relaxations of a neutral species, with its vibrations, and its single points in four functionals and with spin–orbit coupling, and its ions at that structure, its Hartree–Fock orbitals and its dipole in small fields, in PySCF, 2 runs (26 to 31 atoms): 1,633 to 2,374 s each on 16 vCPUs (AMD EPYC, Intel Xeon).", "search over the ions' shapes, conformers and spins, with the learned potential OrbMol-v2, 5 runs (5 to 31 atoms): 34 to 365 s each on 4 vCPUs (AMD EPYC).", "ωB97X-D3(BJ) relaxations of a cation, with its vibrations, and its single points in four functionals and with spin–orbit coupling, in PySCF, 2 runs (26 to 31 atoms): 1,267 to 2,805 s each on 16 vCPUs (AMD EPYC).", "ωB97X-D3(BJ) relaxations of an anion, in PySCF (31 atoms): 880 s on 16 vCPUs (AMD EPYC).", "ωB97X-D3(BJ) relaxations of a neutral species, with its vibrations, and its single points in four functionals and with spin–orbit coupling, and its ions at that structure, its Hartree–Fock orbitals and its dipole in small fields, in PySCF (16 atoms): 677 s on 8 vCPUs (Intel Xeon).", "ωB97X-D3(BJ) relaxations of a cation, with its vibrations, and its single points in four functionals and with spin–orbit coupling, in PySCF (16 atoms): 380 s on 8 vCPUs (AMD EPYC).", "ωB97X-D3(BJ) relaxations of an anion, with its vibrations, and its single points in four functionals and with spin–orbit coupling, in PySCF (16 atoms): 639 s on 8 vCPUs (AMD EPYC).", "ωB97X-D3(BJ) relaxations of a neutral species, with its vibrations, and its single points in four functionals and with spin–orbit coupling, and its ions at that structure, its Hartree–Fock orbitals and its dipole in small fields, in PySCF, 2 runs (5 to 15 atoms): 64 to 705 s each on 4 vCPUs (AMD EPYC).", "ωB97X-D3(BJ) relaxations of a cation, with its vibrations, and its single points in four functionals and with spin–orbit coupling, in PySCF, 2 runs (5 to 15 atoms): 71 to 371 s each on 4 vCPUs (AMD EPYC).", "ωB97X-D3(BJ) relaxations of an anion, with its vibrations, and its single points in four functionals and with spin–orbit coupling, in PySCF, 2 runs (5 to 15 atoms): 70 to 432 s each on 4 vCPUs (AMD EPYC).", "ωB97X-D3(BJ) relaxations of an anion, with its vibrations, and its single points in four functionals and with spin–orbit coupling, in PySCF (26 atoms): 1,105 s on 16 vCPUs (AMD EPYC)."]}